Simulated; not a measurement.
{"formula": "C12H8CaN2O6", "space_group": "P2_1/c", "property": "refractive index and optical absorption", "method": {"name": "r²SCAN+rVV10 by independent particles, moved to HSE06's gap, without excitons, local fields, phonons or spin–orbit coupling", "program": "dft", "known_error": "In our tests on 54 crystals with direct gaps over 1.2 eV, it missed the refractive index measured below the gap by 3% on average, while Abbe numbers were about a quarter too high, and absorption near the edge was often only half the measured."}, "notes": ["Local fields, which are strong in a molecule or a molecular ion, would lower the index most along its bonds, and can halve the birefringence, though they hardly changed a carbonate's.", "The onsets share the error of HSE06's gap. In our tests on 150 semiconductors to which it gave 1 to 4 eV, HSE06 missed the measured gap by 0.3 eV on average, and was up to about 1 eV too narrow in ionic ones.", "The remaining notes are on the crystal's structure and ground state.", "The gap in r²SCAN+rVV10 is typically 20 to 30% too narrow, by our tests."], "values": {"refractive_index_at_long_wavelengths": 1.86, "electronic_permittivity": 3.44, "refractive_index_at_589_nm": 1.93, "refractive_index_at_589_nm_by_polarisation": {"at 35° from a": 1.55, "along b": 1.98, "at 51° from c": 2.2}, "birefringence_at_long_wavelengths": 0.545, "birefringence_at_589_nm": 0.646, "abbe_number": 15, "onset_of_direct_absorption_at_1_per_μm_eV": 3.87, "onset_above_band_gap_eV": 0.0, "onset_of_direct_absorption_at_10_per_μm_eV": 4.03, "direct_absorption_at_589_nm_per_μm": 0, "efficiency_of_an_ideal_solar_cell_0.5_μm_thick_by_direct_absorption_percent": 0.1}, "structure": {"cell": {"a": 6.859, "b": 10.884, "c": 7.878, "beta": 106.37}, "sites": [["Ca", "2a", 0, 0, 0], ["C", "4e", 0.0829, 0.2341, 0.3022], ["C", "4e", 0.2271, 0.0524, 0.4931], ["C", "4e", 0.2455, 0.1747, 0.4484], ["C", "4e", 0.3635, 0.0018, 0.6386], ["C", "4e", 0.4134, 0.2403, 0.5479], ["C", "4e", 0.4463, 0.6845, 0.8135], ["O", "4e", 0.0239, 0.6651, 0.3159], ["O", "4e", 0.0611, 0.1515, 0.8113], ["O", "4e", 0.3467, 0.5176, 0.6301], ["N", "4e", 0.475, 0.5676, 0.766], ["H", "4e", 0.1048, -0.0046, 0.4154], ["H", "4e", 0.3065, 0.7258, 0.7358], ["H", "4e", 0.3534, 0.59, 0.1865], ["H", "4e", 0.4356, 0.1642, 0.0196]], "relaxed_in": "r²SCAN+rVV10", "starting_structure": "a measured one from the Crystallography Open Database"}, "ground_state": {"method": "r²SCAN+rVV10", "program": "dft", "energy_above_hull_meV_per_atom": 327, "magnetic_order": "none"}, "notes_on_the_results": {"notes": ["Every transition is moved up by 0.86 eV, which makes the least direct gap 3.87 eV, as in HSE06. That is also its band gap.", "The transition across r²SCAN+rVV10's least direct gap, at Γ, is allowed: its Kane energy 2|p|²/m is 1.19 eV, as a mean over polarisations.", "Some polarisation reaches 1 per μm at 3.87 eV, and at 4.18 eV all of them do, a spread of 0.30 eV. The first polarisation lies at 46° from c and the last at 30° from a, 90° apart.", "Up to 11 eV, the mean ε₂, smoothed, has 5 peaks, of which the lowest in energy and the most prominent are 7.5 at 4.3 eV, 3.1 at 6.0 eV, 1.6 at 6.9 eV and 2.1 at 7.8 eV."]}, "run_times": {"this_property": ["HSE06 single point with band energies (58 atoms, 12 k-points, bands at 8 k-points): 57 s on 16 vCPUs (AMD EPYC).", "r²SCAN+rVV10 single point with independent-particle optics, 2 runs (58 atoms, 32 k-points): 30 s (1 k-point for the optics, 91 empty bands) and 26 min (148 empty bands) on 16 vCPUs (AMD EPYC).", "Together these used 7.4 vCPU-hours."]}}